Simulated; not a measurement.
{"formula": "RhAs3", "space_group": "Im-3", "property": "vacancy", "of": {"defect": "Rh vacancy", "charge": 0}, "method": {"name": "r²SCAN supercell, relaxed in a fixed cell", "program": "dft", "known_error": "In 25 pure metals the vacancy's energy was 0.3 eV from the measured one on average and up to 1.1 eV off; no alloy or metallic compound was checked, and of magnetic compounds only two oxides, whose O vacancies were 0.3 and 0.9 eV too high."}, "caution": "The crystal's structure or ground state is in some doubt; see the notes after the results.", "values": {"formation_energy_with_its_atom_put_in_its_element_eV": null, "element_as": null, "change_of_net_moment_muB": null}, "structure": {"cell": {"a": 8.499}, "sites": [["Rh", "8c", 0.25, 0.25, 0.25], ["As", "24g", 0, 0.1457, 0.3485]], "relaxed_in": "r²SCAN", "starting_structure": "a measured one from the Crystallography Open Database"}, "ground_state": {"method": "r²SCAN", "program": "dft", "energy_above_hull_meV_per_atom": 0, "magnetic_order": "none"}, "notes_on_the_results": {"notes": ["Its energy isn't settled. It seems to shift the Fermi level of so small a supercell, which can make its energy far too high. In a supercell of 64 atoms that repeats every 12.0 Å, the calculation gave 4.68 eV for the vacancy, against fcc Rh (space group Fm-3m). A lone vacancy's energy in this crystal may be very different, so nothing here counts as a value. A learned potential (PET-OMat) gave DFT its first guess.", "The remaining notes are on the crystal's structure and ground state.", "The ground state's bands, in r²SCAN, touch or overlap only slightly, and that functional can close a real gap."]}, "run_times": {"this_property": ["The learned potential PET-OMat, relaxations of a supercell with a vacancy (63 atoms, 1 defect position): 35 s on 16 vCPUs (AMD EPYC).", "r²SCAN relaxation in a fixed cell, 2 runs (16 k-points): 30 s (64 atoms, 4 steps) and 42 s (63 atoms, 5 steps) on 16 vCPUs (AMD EPYC).", "r²SCAN single point, 5 runs: from 10 s (16 atoms, 500 k-points) to 72 s (63 atoms, 5×5×5 k-mesh) on 16 vCPUs (AMD EPYC), summing to 3.2 min.", "r²SCAN single point (16 atoms, 4×4×4 k-mesh): 9 s on 4 vCPUs (AMD EPYC).", "Together these used 81 vCPU-minutes.", "Its runs, timed or not, include those on the perfect crystal, but not any shared ones behind its element's energy."]}}